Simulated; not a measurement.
{"formula": "LiLa2AsO6", "space_group": "C2/m", "property": "Bader charges", "method": {"name": "r²SCAN, with Bader's analysis of the density", "program": "our DFT code", "known_error": "In our tests on over 100 crystals, our DFT code's and VASP's mean charges of an element differed by 0.01 e in the median, and by about 0.3 e at most, in perchlorates, where our DFT code's match a calculation with all the electrons."}, "notes": ["A Bader charge is not an oxidation state: in a salt it's usually smaller, and in an alloy it also counts how the atoms share the space.", "Our own script averages the atoms' charges, and gives any maximum of the density on a bond between two like atoms of a non-metal or metalloid to those atoms.", "The remaining notes are on the crystal's structure and ground state.", "The gap in r²SCAN is typically 20 to 30% too narrow, by our tests."], "structure": {"cell": {"a": 9.417, "b": 5.419, "c": 5.487, "beta": 125.41}, "sites": [["Li", "2a", 0, 0, 0], ["La", "4i", 0.2501, 0, 0.7477], ["As", "2d", 0, 0.5, 0.5], ["O", "4i", 0.2648, 0, 0.2065], ["O", "8j", 0.0307, 0.2623, 0.2972]], "relaxed_in": "r²SCAN", "starting_structure": "a calculated one from the Alexandria database"}, "values": {"mean_charges_e": {"Li": 0.9, "La": 2.17, "As": 2.85, "O": -1.35}, "mean_basin_volumes_Å3": {"Li": 2.8, "La": 17.2, "As": 5.6, "O": 11.9}}, "ground_state": {"method": "r²SCAN", "program": "our DFT code", "energy_above_hull_meV_per_atom": 2, "magnetic_order": "none"}, "notes_on_the_results": {"notes": ["The remaining notes are on the crystal's structure and ground state.", "The crystal's relaxation began in space group P2_1/c with 20 atoms in the primitive cell, and ended within 0.03 Å of the higher symmetry of space group C2/m."]}, "run_times": {"this_property": ["Our DFT code, r²SCAN single point with Bader charges (10 atoms, 7×7×7 k-mesh): 23 s on 4 vCPUs (Intel Xeon)."]}}